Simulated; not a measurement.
{"formula": "CeNi2Sn2", "space_group": "I4/mmm", "property": "optical response and colour of a metal", "method": {"name": "r²SCAN", "program": "dft", "known_error": "In our tests on 21 metals, its reflectance near 633 nm missed the measured one by 4 percentage points in the median, but by 19 to 28 in copper, TiN and AuAl₂, and in an earlier test by 38 in VN."}, "notes": ["The spectrum is that of independent particles, without local fields or spin–orbit coupling. The free electrons' damping isn't calculated, but taken as 0.1 eV. The transitions between bands are smeared by 0.1 eV, and their lifetimes, which would smooth peaks and dips, are left out.", "A reflectance is a flat surface's at normal incidence, and the colour is that of its mirror reflection in daylight. They and ε are means over polarisations. The film is free-standing and has that mean ε, and the sunlight is AM1.5G. The sphere is far smaller than the wavelength, and a value for a range is a mean over photon energy. The dip is the lowest clear local minimum from 390 to 750 nm, and its place is only rough.", "These are the figures of the magnetic order that is given, and can change much with that order. The plasma energy and colour can be far off if the moments are false. Correlation, which makes the electrons of a narrow f band heavier, is left out, so the real plasma energies are probably lower. r²SCAN misplaces the f levels of Ce, so the transitions from or to them are unreliable.", "The lowest plasmon is taken as the first energy at which ε₁ rises through zero with an ε₂ under 2, or under 5 if that zero is sharp. The strongest peak of energy loss can lie far higher. Over 8 eV ε₁ often grazes zero, so the plasmon can be many eV wide, and another zero could have counted. Its energy hasn't been tested against measurement.", "The remaining notes are on the crystal's structure and ground state.", "A real form can lie above another if it is made at high pressure or temperature. DFT can also misrank two forms, as r²SCAN puts rutile above anatase, and hcp Co above bcc.", "r²SCAN leaves the 4f electron of trivalent Ce at the Fermi level, which can make an insulator a metal. A partly filled 4f shell has several states in r²SCAN, and a calculation can end in one that is up to 0.1 eV per atom above the lowest.", "r²SCAN can give a metal moments that are too large, or that the real one lacks, and can choose the wrong order."], "caution": "The crystal's structure or ground state is in some doubt; see the notes after the results.", "values": {"unscreened_plasma_energy_of_free_electrons_eV": 3.79, "least_unscreened_plasma_energy_over_polarisations_eV": 3.69, "polarisation_of_plasmon_and_onset": "none, as they are those of the mean ε", "lowest_plasmon_eV": 13.18, "interband_onset_eV": null, "reflectance_percent": {"450 nm": 39, "550 nm": 35, "633 nm": 41, "650 nm": 43}, "permittivity_at_633_nm": {"ε1": 0.15, "ε2": 9.5}, "dip_in_reflectance": {"wavelength_nm": 550, "reflectance_percent": 35}, "interband_ε2": {"0.5 eV": 52, "0.75 eV": 33, "1 eV": 19, "1.25 eV": 15, "1.5 eV": 14, "2 eV": 9.1, "3 eV": 11, "5 eV": 11}, "colour_CIELAB": {"L*": 67, "a*": 5, "b*": -2, "C*": 5}, "sunlight_absorbed_by_an_opaque_piece_percent": 48, "daylight_through_a_10_nm_film_percent": 43, "width_of_hyperbolic_range_eV": 0.0, "absorption_of_a_small_sphere_in_water_um2_per_um3": {"400 to 700 nm": 18, "700 to 1350 nm": 9.2}, "mean_interband_ε2_from_800_to_2500_nm": 25}, "structure": {"cell": {"a": 4.441, "c": 10.359}, "sites": [["Ce", "2a", 0, 0, 0], ["Ni", "4d", 0, 0.5, 0.25], ["Sn", "4e", 0, 0, 0.3613]], "relaxed_in": "r²SCAN", "starting_structure": "a calculated one from the Materials Project"}, "ground_state": {"method": "r²SCAN", "program": "dft", "energy_above_hull_meV_per_atom": 64, "magnetic_order": "antiferromagnetic"}, "notes_on_the_results": {"notes": ["The DFT code found the electrons' ground state again for the spectrum, with its own PAW datasets, at the structure that an earlier build had relaxed. The spectrum's ε₁ includes, at each photon energy, the part from the empty bands above those that are summed, and from the atoms' cores where their datasets allow that.", "The free electrons' plasma energy is 3.79 eV (3.8 across c and 3.7 along c). The mean ε₁ first rises through zero at 1.94 eV, but with an ε₂ of 9.6 that is too damped to count as a plasmon. The lowest zero that is sharp, or has little loss, is the plasmon at 13.18 eV.", "Up to 8 eV, the mean ε₂ of the transitions between bands has a local peak of 12 at 4.6 eV. It is already over 1 at 0.3 eV, the lowest energy that is looked at, so no onset is given. A clear window, in which it stays under 1 just above the plasmon, is looked for only where the plasmon lies under 5 eV.", "At 633 nm, depending on the polarisation, it reflects 43% across c and 38% along c, a contrast of 5 points.", "Between 0.5 and 5 eV, a small sphere of it in water absorbs with its most prominent peak at 2.00 eV, where its cross-section for each volume is 19 μm² per μm³ and ε is 0.96 + 7.9i for the polarisation that absorbs most. By 5 eV that cross-section has risen further, to 45. The sphere's plasmon needs ε₁ near −3.5 and a small ε₂.", "From 4.68 eV to 5.03 eV, ε₁ is negative for one polarisation and positive for another. But to count as hyperbolic it has to be larger in size than ε₂ in both, and no such range is 0.05 eV wide. Within that stretch it comes nearest at 4.84 eV, where ε is −1.2 + 11i across c and 1.7 + 11i along c.", "ε₁ only grazes zero at the plasmon of 13.18 eV, so a small change in ε₁ would remove that crossing. At energies just above the plasmon it stays under 0.02, and it turns negative again at 13.45 eV. Its widest positive stretch after that is from 13.66 eV to 23.23 eV.", "The remaining notes are on the crystal's structure and ground state.", "The crystal lies 64 meV per atom above another structure of this formula, one from OQMD in space group P2_1/m."]}, "run_times": {"this_property": ["r²SCAN single point with independent-particle optics (10 atoms, 432 k-points, 106 empty bands, k·p interpolation between the k-points, spin-polarised): 7.6 min on 16 vCPUs (Intel Xeon)."]}}